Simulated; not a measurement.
{"formula": "Sr3OsO6", "space_group": "P-1", "property": "altermagnetism and spin splitting", "method": {"name": "r²SCAN", "program": "dft", "known_error": "Its classing of a given order agreed with a second analysis for all 137 antiferromagnets in our tests, so it is as sure as the calculated order and structure."}, "notes": ["These values belong to the calculated collinear order, which may well not be the real one, and another order would have others.", "In the calculated order, spins are opposed in all of the Os–Os pairs at 5.82 Å and in none at 5.85 Å. The real crystal's pattern can be another.", "The values leave out spin–orbit coupling.", "The remaining notes are on the crystal's structure and ground state.", "Without a U, r²SCAN can turn an insulating oxide or halide with moments into a metal.", "The magnetic orders were compared without spin–orbit coupling, which is strong on Os, and can change which is lowest.", "r²SCAN can give a metal moments that are too large, or that the real one lacks, and can choose the wrong order."], "caution": "The crystal's structure or ground state is in some doubt; see the notes after the results.", "values": {"is_altermagnet": false, "largest_spin_moment_within_a_sphere_μB": 0.86}, "structure": {"cell": {"a": 5.825, "b": 5.846, "c": 5.914, "alpha": 90.05, "beta": 118.63, "gamma": 119.01}, "sites": [["Sr", "1a", 0, 0, 0], ["Sr", "2i", 0.4953, 0.2598, 0.7248], ["Os", "1g", 0, 0.5, 0.5], ["O", "2i", 0.0238, 0.7999, 0.362], ["O", "2i", 0.0687, 0.6798, 0.816], ["O", "2i", 0.4542, 0.6741, 0.6787]], "relaxed_in": "r²SCAN", "starting_structure": "a calculated one from the Open Quantum Materials Database"}, "ground_state": {"method": "r²SCAN", "program": "dft", "energy_above_hull_meV_per_atom": 30, "magnetic_order": "antiferromagnetic"}, "notes_on_the_results": {"notes": ["It isn't an altermagnet, since a translation takes one spin's atoms to the other's, which makes the two spins' bands the same at every k-point. None of the orders that were searched is one.", "The remaining notes are on the crystal's structure and ground state.", "The crystal lies 30 meV per atom above another structure of this formula, one built by analogy with a form of Sr₃TeO₆, in space group P-1 too but with its atoms arranged differently.", "Spin–orbit coupling takes the ground state's density of states at the Fermi level from 0.20 to 0.01 per eV per atom."]}}